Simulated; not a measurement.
{"material": "ZrNi₂Ga on Si(111)", "family": "metallic compounds on silicon and germanium", "design": {"semiconductor": "Si", "face": "(111)", "contact": "ZrNi2Ga"}, "name": "ZrNi₂Ga on Si(111)", "semiconductor": "Si", "semiconductor_face": "(111)", "contact": "ZrNi2Ga", "contact_structure": "relaxed from COD 1522464", "contact_space_group": "Fm-3m", "spin": "none, so any magnetic order is left out", "terminating_element": null, "segregated_element": null, "method": "Periodic cells of alternating semiconductor and contact, each with two interfaces and its own orientation of the contact, which takes the strain. The learned potential PET-MAD chose each cell's endings and arrangement. Our DFT code then relaxed all but the semiconductor's middle in r²SCAN (PAW, 480 eV). A barrier joins r²SCAN's Fermi level to the bulk's HSE06 band edges through the electrostatic potential in that middle, with spin–orbit coupling in the valence edge. It and the interface energy are means of the cell's two interfaces. The interface energy is against the bulk semiconductor and the strained contact, whose strain energy is the learned potential's, at the chemical potentials given, which are in the middle of any range that is left free, and against the pure element for any added atoms. That with no reservoir has each cell at the potentials that favour it least, of those that the two crystals allow. A relaxation has settled once its forces are under 0.12 eV/Å and the next step promises under 0.03 eV, or once they are under 0.35 eV/Å and two steps have gained under 0.03 eV.", "check_against_measurements": {"summary": "This method failed its comparison with measurements on such contacts. Against published barriers of 12 compound contacts on Si and Ge, half of them sputtered nitrides and most with one reading, it was 0.30 eV off (root mean square). The difference between two contacts was 0.36 eV off, which is worse than the 0.26 eV of predicting none, and had the right sign in only 7 of 18 pairs that differ by 0.2 eV or more. Three of the nitrides, including the worst miss, had an amorphous layer at the interface, which the calculation lacks, but it fails without them too. SiGe and interface energies are unchecked. So these values are this method's, and aren't known to be a real contact's.", "properties": {}}, "notes": ["every interface is clean and at 0 K; the search lets the outer 3 to 4 Å of each crystal mix, which for a reactive metal can take up most or all of the contact, as that may be only 11 Å thick", "the search is short and can miss the lowest arrangement, and the barriers have no image lowering or band bending", "the k-mesh is shifted to leave out the zone's centre, so states at a band's very edge aren't sampled; a negative barrier means that the Fermi level lies in the band, and its size is rough", "VASP supplied the band edges' small steps from the k-mesh to the true extrema, and the spin–orbit shift"], "caution": "Some of these results are doubtful; see the notes after them.", "electron_barrier_eV": 0.49, "hole_barrier_eV": 0.63, "hse06_band_gap_eV": 1.12, "interface_energy_J_per_m2": -0.32, "interface_energy_with_no_reservoir_J_per_m2": 0.13, "values_are": "means over the cells", "cells_without_a_result": 0, "barrier_standard_error_eV": 0.21, "barrier_standard_error_is": "from the difference between a cell's two interfaces", "chemical_potentials_against_the_elements_eV": {"Si": 0.0, "Zr": -0.72, "Ni": -0.36, "Ga": -0.72}, "cells": [{"contact_face": "(111)", "contact_strains_percent": [3.6, 3.6], "area_angstrom2": 51.3, "formula": "Ga9Ni26Si63Zr13", "electron_barrier_eV": 0.49, "hole_barrier_eV": 0.63, "interface_energy_J_per_m2": -0.32, "rough_electron_barriers_at_the_semiconductors_upper_and_lower_faces_from_the_field_in_its_middle_eV": [0.7, 0.28], "k_mesh": [4, 4, 1], "largest_force_eV_per_angstrom": 0.075, "relaxation_settled": true, "thickest_mixed_layer_angstrom": 1.9, "contact_atoms": 48, "contact_atoms_over_3.6_angstrom_from_the_semiconductors": 26, "structure_from_the_learned_potential": {"lattice_angstrom": [[7.693, 0.0, 0.0], [-3.846, 6.662, 0.0], [-1.204, 0.014, 36.97]], "species": ["Ga", "Ga", "Ga", "Ni", "Ni", "Ni", "Zr", "Zr", "Zr", "Ni", "Si", "Si", "Ni", "Si", "Ni", "Si", "Ni", "Si", "Si", "Si", "Zr", "Si", "Si", "Si", "Si", "Si", "Si", "Si", "Si", "Si", "Si", "Si", "Si", "Si", "Si", "Si", "Si", "Si", "Si", "Si", "Si", "Si", "Si", "Si", "Si", "Si", "Si", "Si", "Si", "Si", "Si", "Si", "Si", "Si", "Si", "Si", "Si", "Si", "Si", "Si", "Si", "Si", "Si", "Si", "Si", "Si", "Si", "Si", "Si", "Si", "Ni", "Si", "Si", "Si", "Ni", "Si", "Ni", "Si", "Si", "Si", "Ni", "Zr", "Zr", "Zr", "Ni", "Ni", "Ni", "Ga", "Ga", "Ga", "Ni", "Ni", "Ni", "Zr", "Zr", "Zr", "Ni", "Ni", "Ni", "Ga", "Ga", "Ga", "Ni", "Ni", "Ni", "Zr", "Zr", "Zr", "Ni", "Ni", "Ni"], "cartesian_positions_angstrom": [[4.038, 2.651, -15.314], [0.224, 0.334, -15.134], [0.28, 4.727, -15.075], [1.204, 2.493, -14.424], [-2.066, 5.153, -14.283], [1.894, 6.384, -14.098], [3.221, 0.622, -13.504], [3.197, 4.307, -13.23], [-1.47, 2.517, -13.346], [0.416, 0.339, -12.753], [1.176, 2.579, -12.218], [-1.864, 5.198, -12.035], [0.474, 4.808, -11.933], [2.09, 6.578, -11.909], [3.412, 2.115, -11.307], [1.638, 0.753, -10.779], [3.908, 5.76, -10.598], [3.932, -0.019, -10.572], [4.821, 3.646, -10.576], [2.281, 4.082, -10.497], [-0.853, 1.818, -10.299], [3.871, 6.565, -8.397], [1.855, 3.353, -8.274], [-0.014, 6.633, -8.227], [5.686, 3.35, -8.228], [1.888, 1.092, -7.498], [5.78, 1.067, -7.499], [-0.06, 4.433, -7.443], [3.76, 4.428, -7.416], [1.923, 1.11, -5.104], [0.0, 4.442, -5.104], [5.77, 1.11, -5.104], [3.846, 4.442, -5.104], [3.846, 2.221, -4.318], [1.923, 5.552, -4.318], [0.0, 2.221, -4.318], [-1.923, 5.552, -4.318], [3.846, 2.221, -1.963], [1.923, 5.552, -1.963], [0.0, 2.221, -1.963], [-1.923, 5.552, -1.963], [-1.923, 3.331, -1.178], [-3.846, 6.662, -1.178], [1.923, 3.331, -1.178], [0.0, 6.662, -1.178], [-1.923, 3.331, 1.178], [-3.846, 6.662, 1.178], [1.923, 3.331, 1.178], [0.0, 6.662, 1.178], [0.0, 4.442, 1.963], [1.923, 1.11, 1.963], [3.846, 4.442, 1.963], [5.77, 1.11, 1.963], [0.0, 4.442, 4.318], [1.923, 1.11, 4.318], [3.846, 4.442, 4.318], [5.77, 1.11, 4.318], [1.923, 5.552, 5.104], [3.846, 2.221, 5.104], [-1.923, 5.552, 5.104], [0.0, 2.221, 5.104], [0.034, 2.155, 7.444], [-1.944, 5.54, 7.478], [3.863, 2.221, 7.474], [1.832, 5.598, 7.468], [-1.852, 3.302, 8.197], [1.926, 3.364, 8.184], [3.812, 6.602, 8.346], [3.75, 0.032, 8.397], [0.921, 0.794, 10.48], [3.126, 5.856, 10.56], [5.1, 0.601, 10.487], [6.099, 2.812, 10.486], [2.025, 3.78, 10.483], [-0.869, 6.588, 10.656], [-2.678, 4.795, 11.177], [0.352, 2.638, 11.741], [2.999, 1.97, 11.774], [-0.218, 4.832, 11.88], [6.807, 0.724, 12.272], [4.493, 0.278, 12.71], [2.491, 4.559, 13.088], [5.534, 2.978, 13.392], [-2.159, 6.542, 13.261], [2.913, 2.043, 14.032], [0.031, 4.737, 14.074], [6.75, 0.35, 14.432], [0.538, 2.473, 14.915], [4.375, 0.346, 15.15], [4.337, 4.932, 15.208], [1.836, 4.91, 15.863], [1.807, 0.476, 15.884], [5.785, 2.412, 15.967], [6.973, 0.352, 16.962], [3.145, 2.653, 16.583], [-0.742, 4.735, 16.61], [0.75, 2.618, 17.434], [4.573, 4.756, 17.578], [4.34, 0.353, 17.669], [1.613, 4.822, 18.446], [1.856, 0.382, 18.388], [5.468, 2.563, 18.479], [6.432, 0.335, 19.453], [2.872, 2.654, 19.197], [-1.022, 4.847, 19.286], [0.303, 2.55, 19.993], [4.136, 4.843, 20.109], [4.07, 0.398, 20.344], [1.509, 4.783, 21.004], [1.431, 0.343, 20.913], [5.527, 2.686, 21.005]]}, "structure_relaxed_in_r2scan": {"lattice_angstrom": [[7.693, 0.0, 0.0], [-3.846, 6.662, 0.0], [-1.165, -0.048, 36.959]], "species": ["Ga", "Ga", "Ga", "Ni", "Ni", "Ni", "Zr", "Zr", "Zr", "Ni", "Si", "Si", "Ni", "Si", "Ni", "Si", "Ni", "Si", "Si", "Si", "Zr", "Si", "Si", "Si", "Si", "Si", "Si", "Si", "Si", "Si", "Si", "Si", "Si", "Si", "Si", "Si", "Si", "Si", "Si", "Si", "Si", "Si", "Si", "Si", "Si", "Si", "Si", "Si", "Si", "Si", "Si", "Si", "Si", "Si", "Si", "Si", "Si", "Si", "Si", "Si", "Si", "Si", "Si", "Si", "Si", "Si", "Si", "Si", "Si", "Si", "Ni", "Si", "Si", "Si", "Ni", "Si", "Ni", "Si", "Si", "Si", "Ni", "Zr", "Zr", "Zr", "Ni", "Ni", "Ni", "Ga", "Ga", "Ga", "Ni", "Ni", "Ni", "Zr", "Zr", "Zr", "Ni", "Ni", "Ni", "Ga", "Ga", "Ga", "Ni", "Ni", "Ni", "Zr", "Zr", "Zr", "Ni", "Ni", "Ni"], "cartesian_positions_angstrom": [[4.01, 2.684, -15.307], [0.162, 0.375, -15.139], [0.247, 4.736, -15.104], [1.163, 2.494, -14.44], [-2.11, 5.208, -14.332], [1.858, 6.387, -14.083], [3.233, 0.604, -13.501], [3.192, 4.28, -13.201], [-1.5, 2.536, -13.333], [0.402, 0.306, -12.768], [1.159, 2.556, -12.233], [-1.895, 5.181, -12.088], [0.45, 4.784, -11.919], [2.109, 6.53, -11.899], [3.381, 2.115, -11.302], [1.652, 0.712, -10.844], [3.933, 5.751, -10.597], [3.951, -0.025, -10.575], [4.821, 3.625, -10.602], [2.281, 4.09, -10.502], [-0.841, 1.798, -10.315], [3.884, 6.547, -8.4], [1.876, 3.358, -8.279], [-0.012, 6.624, -8.228], [5.7, 3.35, -8.246], [1.884, 1.098, -7.505], [5.792, 1.061, -7.507], [-0.049, 4.427, -7.442], [3.783, 4.426, -7.414], [1.923, 1.11, -5.104], [0.0, 4.442, -5.104], [5.77, 1.11, -5.104], [3.846, 4.442, -5.104], [3.846, 2.221, -4.318], [1.923, 5.552, -4.318], [0.0, 2.221, -4.318], [-1.923, 5.552, -4.318], [3.846, 2.221, -1.963], [1.923, 5.552, -1.963], [0.0, 2.221, -1.963], [-1.923, 5.552, -1.963], [-1.923, 3.331, -1.178], [-3.846, 6.662, -1.178], [1.923, 3.331, -1.178], [0.0, 6.662, -1.178], [-1.923, 3.331, 1.178], [-3.846, 6.662, 1.178], [1.923, 3.331, 1.178], [0.0, 6.662, 1.178], [0.0, 4.442, 1.963], [1.923, 1.11, 1.963], [3.846, 4.442, 1.963], [5.77, 1.11, 1.963], [0.0, 4.442, 4.318], [1.923, 1.11, 4.318], [3.846, 4.442, 4.318], [5.77, 1.11, 4.318], [1.923, 5.552, 5.104], [3.846, 2.221, 5.104], [-1.923, 5.552, 5.104], [0.0, 2.221, 5.104], [0.047, 2.147, 7.451], [-1.935, 5.561, 7.48], [3.874, 2.223, 7.469], [1.839, 5.599, 7.467], [-1.844, 3.32, 8.178], [1.934, 3.362, 8.181], [3.812, 6.593, 8.35], [3.768, 0.043, 8.392], [0.934, 0.854, 10.49], [3.2, 5.866, 10.605], [5.144, 0.554, 10.503], [6.093, 2.765, 10.46], [2.118, 3.778, 10.474], [-0.862, 6.617, 10.651], [-2.615, 4.776, 11.173], [0.35, 2.686, 11.714], [2.994, 1.966, 11.795], [-0.221, 4.887, 11.903], [6.82, 0.757, 12.308], [4.493, 0.315, 12.713], [2.459, 4.55, 13.08], [5.557, 3.013, 13.373], [-2.201, 6.538, 13.243], [2.891, 2.068, 14.039], [0.023, 4.784, 14.088], [6.699, 0.366, 14.445], [0.516, 2.498, 14.921], [4.355, 0.363, 15.16], [4.299, 4.934, 15.169], [1.861, 4.874, 15.854], [1.763, 0.47, 15.894], [5.718, 2.45, 15.976], [6.943, 0.38, 16.97], [3.118, 2.627, 16.616], [-0.745, 4.761, 16.591], [0.712, 2.669, 17.417], [4.54, 4.766, 17.512], [4.296, 0.345, 17.688], [1.618, 4.813, 18.441], [1.812, 0.367, 18.393], [5.424, 2.573, 18.487], [6.4, 0.325, 19.446], [2.86, 2.599, 19.259], [-1.026, 4.821, 19.244], [0.268, 2.547, 19.965], [4.153, 4.856, 20.071], [4.046, 0.341, 20.353], [1.592, 4.749, 21.018], [1.411, 0.426, 20.918], [5.494, 2.668, 20.991]]}}], "notes_on_the_results": {"notes": ["in its cell the two crystals have mixed, so the interface isn't abrupt: the barrier there is that of the mixed layer found, and not of the contact's own crystal and face, and the interface energy includes the heat of that reaction, as far as this thin cell and short search let it go", "the search could add or remove atoms at the chemical potentials given, as if from a reservoir, and the interface energy includes what that gained; had the two crystals been their only source, with pure elements left over, the same cells would give 0.13 J/m², or less if those elements reacted in turn"]}, "run_times": ["structure search with the learned potential PET-MAD (111 atoms): 766 s on 16 vCPUs (AMD EPYC).", "r²SCAN relaxation in our DFT code (111 atoms): 64 s on 16 vCPUs (AMD EPYC).", "r²SCAN single point in our DFT code (111 atoms): 414 s on 16 vCPUs (AMD EPYC)."]}